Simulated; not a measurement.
{"formula": "NaMnTeO6", "space_group": "P-31c", "property": "effective masses", "method": {"name": "r²SCAN without spin–orbit coupling or phonons, as the bare bands' conductivity masses, averaged over each edge's carriers at 300 K", "program": "The DFT code and BoltzTraP2 26.3.1", "known_error": "Our tests don't cover masses that fail their checks, or that are from a gap under 0.1 eV."}, "notes": ["Carrier masses, by BoltzTraP2 on the DFT code's bands in r²SCAN without spin–orbit coupling, whose gap is 0.08 eV. They are averaged over the carriers in all of a band edge's valleys at 300 K, with one relaxation time, and over magnetic domains. Below, k is in the reciprocal axes of the conventional cell. The figures in these notes are only a guide, and aren't given as values.", "The remaining notes are on the crystal's structure and ground state.", "r²SCAN can choose the wrong magnetic order, or give one to a crystal that really has none."], "caution": "Some of these results are doubtful; see the notes after them.", "values": {"electron_mass_mₑ": null, "hole_mass_mₑ": null}, "structure": {"cell": {"a": 5.025, "c": 10.287}, "sites": [["Na", "2b", 0, 0, 0], ["Mn", "2c", "1/3", "2/3", 0.25], ["Te", "2d", "2/3", "1/3", 0.25], ["O", "12i", 0.0102, 0.3845, 0.1468]], "relaxed_in": "r²SCAN", "starting_structure": "a calculated one from the Alexandria database"}, "ground_state": {"method": "r²SCAN", "program": "dft", "energy_above_hull_meV_per_atom": 102, "magnetic_order": "ferromagnetic", "kind_of_order_is_decided_in_this_method": false}, "notes_on_the_results": {"notes": ["Electrons, whose edge lies at a point near k = (0.28, 0, 0): 1.97 mₑ in the ab plane and 38.2 along c, with a harmonic mean of 2.88. Their density-of-states mass, that of one band with both spins which would hold as many carriers as all their valleys do, is 4.68 mₑ. At the edge's own wavevector, the next band of its spin lies 0.02 eV higher. Among the states within 0.1 eV of the edge, that vertical distance falls to zero. The other spin's edge lies about 1.74 eV higher.", "Holes, whose edge lies at a point near k = (0.53, −0.08, 0.33): 2.28 mₑ in the ab plane and 5.64 along c, with a harmonic mean of 2.85. Their density-of-states mass, that of one band with both spins which would hold as many carriers as all their valleys do, is 3.13 mₑ. At the edge's own wavevector, the next band of its spin lies 0.19 eV lower. Among the states within 0.1 eV of the edge, that vertical distance falls to zero. The other spin's edge lies about 0.44 eV lower.", "With a gap under 0.1 eV the masses are unsure, since a slight error in the levels could close it, or change a light mass greatly.", "The remaining notes are on the crystal's structure and ground state.", "The magnetic order is undecided, since the lowest states are too close to rank with confidence.", "A distortion to a lower symmetry strains the crystal by up to 1.8% and shifts atoms by up to 0.05 Å, which is averaged out in the structure that is given.", "Without a U, the gap in r²SCAN of a compound with moments on an open d shell can be several times too narrow."]}, "run_times": {"this_property": ["r²SCAN single point with band energies, 7 runs (18 atoms, 384 k-points, spin-polarised): from 31 s (bands at 2 k-points) to 84 s (bands at 320 k-points) on 16 vCPUs (Intel Xeon), summing to 6.5 min.", "BoltzTraP2, band interpolation and Boltzmann transport (18 atoms, 8 bands, 597 irreducible k-points): 36 s on 4 vCPUs (Intel Xeon).", "Together these used 1.8 vCPU-hours."]}}